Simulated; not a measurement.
{"formula": "MgInAlTe4", "space_group": "I-4", "property": "phonon spectrum", "method": {"name": "harmonic phonons by finite displacements in r²SCAN+rVV10", "program": "The DFT code for the forces and phonopy 4.13 for the interpolation, with our own scripts for the force constants and sums", "known_error": "In our tests of r²SCAN on insulators without moments, the highest optical frequency at Γ, without any longitudinal shift, was typically 1.3% from the measured one (91 crystals) and the entropy at 298 K 1.2% (62), with nine in ten within about 6 and 4%, but one soft polar mode was 30% too low."}, "notes": ["The force constants are from frozen waves at 4 distinct wavevectors, on a superlattice that is at least 12 Å across.", "The LO–TO splitting is from Born charges and ε∞ found by perturbation theory with r²SCAN.", "The optical frequencies at Γ are without the shift of the longitudinal modes.", "The sums over the modes are given whether or not the crystal survives to each temperature, and leave out anharmonicity and thermal expansion.", "An instability between the calculated wavevectors could be missed, as could a weak one to a uniform strain.", "The Debye temperature is that of a Debye spectrum with the same mean frequency, and can lie far from the usual one, which rests on the sound waves.", "The dispersion's lines are in the reciprocal axes of the conventional cell, and run from Γ up to the wave that doubles the primitive cell. A point with * is interpolated, which is least sure for the lowest branches, and can make a real mode imaginary. At ζ = 0 the longitudinal modes have their shift for that direction.", "Wavevectors q are in the reciprocal axes of the conventional cell.", "The values leave out spin–orbit coupling.", "The remaining notes are on the crystal's structure and ground state.", "The gap in r²SCAN+rVV10 is typically 20 to 30% too narrow, by our tests.", "With spin–orbit coupling a gap in r²SCAN+rVV10 is usually too narrow, so it needn't be nearer the real one than the gap without."], "structure": {"cell": {"a": 6.198, "c": 12.212}, "sites": [["Mg", "2a", 0, 0, 0], ["In", "2c", 0, 0.5, 0.25], ["Al", "2b", 0, 0, 0.5], ["Te", "8g", 0.2144, 0.2608, 0.6303]], "relaxed_in": "r²SCAN+rVV10", "starting_structure": "a calculated one, made by putting other elements into a structure from the Materials Project or the Crystallography Open Database and relaxing it with the learned potential PET-OMat"}, "values": {"has_imaginary_modes": false, "highest_frequency_cm-1": 341, "optical_frequencies_at_gamma_cm-1": [56, 56, 76, 76, 76, 85, 96, 125, 140, 156, 169, 169, 239, 239, 244, 298, 298, 323], "highest_longitudinal_frequency_at_gamma_cm-1": 341, "frequencies_at_zone_boundary_cm-1": {"q = (1/2, 1/2, 0)": [31, 37, 43, 45, 51, 53, 70, 76, 84, 116, 129, 134, 158, 170, 174, 241, 242, 252, 300, 315, 322], "q = (1/2, 0, 1/2)": [36, 45, 51, 55, 63, 67, 72, 80, 86, 99, 117, 132, 154, 173, 175, 239, 243, 251, 303, 306, 317], "q = (0, 0, 1)": [42, 42, 49, 49, 63, 63, 66, 66, 71, 95, 125, 140, 167, 170, 170, 240, 240, 245, 309, 309, 340]}, "dispersion_cm-1": {"(ζ, 0, 0)": {"ζ = 0": [0, 0, 0, 56, 56, 76, 76, 76, 85, 96, 125, 140, 156, 169, 175, 239, 244, 253, 298, 311, 323], "ζ = 1/4*": [25, 28, 36, 55, 63, 65, 73, 79, 86, 96, 122, 137, 154, 171, 175, 239, 242, 253, 300, 310, 318], "ζ = 1/2*": [39, 43, 47, 55, 62, 71, 75, 77, 83, 99, 117, 131, 155, 173, 175, 239, 243, 252, 303, 309, 314], "ζ = 3/4*": [42, 43, 52, 55, 62, 65, 68, 72, 76, 98, 123, 134, 160, 172, 173, 241, 243, 246, 306, 308, 328], "ζ = 1": [42, 42, 49, 49, 63, 63, 66, 66, 71, 95, 125, 140, 167, 170, 170, 240, 240, 245, 309, 309, 340]}, "(ζ, ζ, 0)": {"ζ = 0": [0, 0, 0, 56, 56, 76, 76, 76, 85, 96, 125, 140, 156, 169, 175, 239, 244, 253, 298, 311, 323], "ζ = 1/8*": [15, 21, 29, 55, 59, 69, 73, 79, 85, 97, 124, 138, 155, 170, 175, 239, 243, 252, 299, 311, 320], "ζ = 1/4*": [27, 40, 45, 53, 56, 61, 73, 77, 83, 101, 124, 136, 155, 171, 175, 240, 243, 250, 301, 311, 317], "ζ = 3/8*": [32, 42, 46, 49, 54, 57, 64, 80, 81, 111, 127, 134, 157, 171, 174, 241, 244, 249, 301, 313, 319], "ζ = 1/2": [31, 37, 43, 45, 51, 53, 70, 76, 84, 116, 129, 134, 158, 170, 174, 241, 242, 252, 300, 315, 322]}, "(0, 0, ζ)": {"ζ = 0": [0, 0, 0, 56, 56, 76, 76, 79, 86, 96, 125, 140, 165, 169, 169, 239, 239, 247, 298, 298, 341], "ζ = 1/4*": [14, 14, 22, 55, 55, 74, 74, 77, 83, 97, 126, 139, 165, 170, 170, 239, 239, 246, 299, 299, 341], "ζ = 1/2*": [27, 27, 42, 54, 54, 71, 71, 71, 77, 98, 127, 138, 166, 170, 170, 240, 240, 246, 303, 303, 340], "ζ = 3/4*": [37, 37, 51, 51, 57, 66, 67, 67, 72, 97, 126, 139, 166, 170, 170, 240, 240, 245, 307, 307, 340], "ζ = 1": [42, 42, 49, 49, 63, 63, 66, 66, 71, 95, 125, 140, 167, 170, 170, 240, 240, 245, 309, 309, 340]}}, "density_of_states": {"bin_width_cm-1": 20, "percent_of_modes": [0, 7, 16, 16, 6, 4, 9, 4, 10, 0, 0, 1, 13, 0, 0, 11, 3]}, "mean_frequency_cm-1": 145, "mean_frequency_by_element_cm-1": {"Mg": 223, "In": 116, "Al": 281, "Te": 99}, "debye_temperature_of_the_mean_frequency_K": 279, "widest_gap_cm-1": 64, "branch_groups": [{"branches": 12, "range_cm-1": [0, 140], "kinetic_energy_percent": {"Te": 82, "In": 12}}, {"branches": 3, "range_cm-1": [154, 175], "kinetic_energy_percent": {"In": 52, "Te": 48}}, {"branches": 3, "range_cm-1": [239, 253], "kinetic_energy_percent": {"Mg": 84, "Te": 13}}, {"branches": 3, "range_cm-1": [298, 341], "kinetic_energy_percent": {"Al": 86, "Te": 10}}], "zero_point_energy_meV_per_atom": 27.0, "vibrational_free_energy_meV_per_atom": {"50 K": 26, "100 K": 19, "200 K": -7, "298 K": -44, "600 K": -199, "1000 K": -466}, "vibrational_entropy_J_per_K_mol_atoms": {"50 K": 7.7, "100 K": 17.4, "200 K": 31.3, "298 K": 40.4, "600 K": 57.4, "1000 K": 70.0}, "isochoric_heat_capacity_J_per_K_mol_atoms": {"50 K": 10.8, "100 K": 17.3, "200 K": 22.2, "298 K": 23.6, "600 K": 24.6, "1000 K": 24.8}, "isochoric_specific_heat_at_298_K_J_per_g_K": 0.244, "mean_on_site_force_constant_N_per_m": {"Mg": 77, "In": 116, "Al": 136, "Te": 101}, "rms_displacement_along_one_axis_at_298_K_Å": {"Mg": 0.136, "In": 0.128, "Al": 0.118, "Te": 0.122}, "rms_displacement_along_one_axis_at_0_K_Å": {"Mg": 0.063, "In": 0.044, "Al": 0.055, "Te": 0.043}, "rms_displacement_by_axis_at_298_K_Å": {"Mg": {"c": 0.144, "perpendicular to c": 0.132}, "In": {"c": 0.12, "perpendicular to c": 0.132}, "Al": {"c": 0.118, "perpendicular to c": 0.119}, "Te": {"c": 0.123, "perpendicular to c": 0.121}}}, "ground_state": {"method": "r²SCAN+rVV10", "program": "dft", "energy_above_hull_meV_per_atom": 0, "magnetic_order": "none"}, "notes_on_the_results": {"notes": ["The zone's boundary is listed only where a wave doubles the cell. The softest mode there has 66% of its kinetic energy on Te and 28% on In. In moves furthest."]}, "run_times": {"this_property": ["r²SCAN+rVV10 single point, 13 runs (7 atoms, 128 k-points): 25 to 35 s each on 4 vCPUs (AMD EPYC), summing to 7.0 min.", "r²SCAN+rVV10 single point, 38 runs (14 atoms, 64 k-points): 14 to 23 s each on 16 vCPUs (AMD EPYC), summing to 11 min.", "r²SCAN DFPT permittivity and Born charges with their ground state (7 atoms, 75 k-points, 7×7×7 k-mesh for the density and further k-points of its own for the field's response): 62 s on 16 vCPUs (AMD EPYC).", "phonopy, phonon spectrum and thermal properties from given force constants (7 atoms): 3 s on 4 vCPUs (AMD EPYC).", "phonopy, phonon density of states from given force constants (7 atoms): 2 s on 4 vCPUs (AMD EPYC).", "phonopy, phonon dispersion from given force constants (7 atoms): 2 s on 4 vCPUs (AMD EPYC).", "Together these used 3.6 vCPU-hours."]}}